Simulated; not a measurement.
{"series": "Fe on W's site in different crystals", "what_changes": "the host, in order of its band gap", "about": "These values are gathered from the members' own records, and the series may have further members that aren't given here. A pair of members is compared in the methods that have both. The methods disagree on it if two put it in opposite orders, each by more than any stated margin, and it's otherwise too close to tell if one is within that margin. Signs are counted likewise. A percentage is null where the mean size is within the margin. Agreement between methods doesn't show that they're right.", "quantities": [{"quantity": "the donor level, at which it stops being positive, in eV below the conduction-band bottom", "methods_and_checks": ["Each member is one guest atom in a supercell at one k-point, corrected for the cell's size, and usually by a larger cell in r²SCAN, which in narrow gaps has four. With VASP its structures were searched for in PBEsol and relaxed in r²SCAN, with rVV10 where that is named. The hybrids HSE06 and DD-RSH-CAM, in our DFT code, start mainly from those and from each other's, and r²SCAN's levels are set against HSE06's band edges, so the three aren't independent. Spin–orbit coupling is left out. Where an element has several sites, members may be on different ones. A value that isn't settled is left out, and the members' own records have further doubts. On 104 measured levels r²SCAN was 14% of the gap off on average, which passed our mark. It missed on 3d metals on a site and in Ge. On 105 measured levels HSE06 was 13% of the gap off on average, which passed our mark. It missed on 3d metals on a site, on interstitials and in Ge. On 98 measured levels DD-RSH-CAM was 16% of the gap off on average, which passed our mark. It missed on 3d metals on a site, on interstitials, in Ge, on single acceptors, on interstitial hydrogen and on 3d metals. The tests of the method as it's run here weren't blind: the calculation, and our rules for which values count, were refined after results on those cases had been seen, though nothing was fitted to them. In earlier blind tests against measurement, all three passed our mark on hydrogen and missed it on single donors, and r²SCAN passed it on 3d metals and missed it on single acceptors. A level in the gap is never negative, so the tally of signs says nothing here."], "members": [{"member": "WSe2 (P6_3/mmc)", "note": "None is counted, though there may be one, in HSE06 and DD-RSH-CAM.", "r²SCAN+rVV10": 1.14}, {"member": "WS2 (P6_3/mmc)", "note": "None is counted, though there may be one, in HSE06 and DD-RSH-CAM.", "r²SCAN+rVV10": 1.43}]}, {"quantity": "the acceptor level, at which it turns negative, in eV above the valence-band top", "methods_and_checks": ["Each member is one guest atom in a supercell at one k-point, corrected for the cell's size, and usually by a larger cell in r²SCAN, which in narrow gaps has four. With VASP its structures were searched for in PBEsol and relaxed in r²SCAN, with rVV10 where that is named. The hybrids HSE06 and DD-RSH-CAM, in our DFT code, start mainly from those and from each other's, and r²SCAN's levels are set against HSE06's band edges, so the three aren't independent. Spin–orbit coupling is left out. Where an element has several sites, members may be on different ones. A value that isn't settled is left out, and the members' own records have further doubts. On 104 measured levels r²SCAN was 14% of the gap off on average, which passed our mark. It missed on 3d metals on a site and in Ge. On 105 measured levels HSE06 was 13% of the gap off on average, which passed our mark. It missed on 3d metals on a site, on interstitials and in Ge. On 98 measured levels DD-RSH-CAM was 16% of the gap off on average, which passed our mark. It missed on 3d metals on a site, on interstitials, in Ge, on single acceptors, on interstitial hydrogen and on 3d metals. The tests of the method as it's run here weren't blind: the calculation, and our rules for which values count, were refined after results on those cases had been seen, though nothing was fitted to them. In earlier blind tests against measurement, all three passed our mark on hydrogen and missed it on single donors, and r²SCAN passed it on 3d metals and missed it on single acceptors. A level in the gap is never negative, so the tally of signs says nothing here."], "members": [{"member": "WSe2 (P6_3/mmc)", "r²SCAN+rVV10": 0.74, "HSE06": 0.61, "DD-RSH-CAM": 0.63}, {"member": "WS2 (P6_3/mmc)", "r²SCAN+rVV10": 0.65, "HSE06": 0.42, "DD-RSH-CAM": 0.41}], "agreement": {"margin": 0.05, "all methods": {"on_each_member's_sign": {"agree": 2, "disagree": 0}, "on_each_pair's_order": {"agree": 1, "disagree": 0}}, "HSE06 against r²SCAN+rVV10": {"on_each_member's_sign": {"agree": 2, "disagree": 0}, "on_each_pair's_order": {"agree": 1, "disagree": 0}, "mean_difference": -0.18, "mean_absolute_difference_as_percent_of_the_mean_size": 25.9, "mean_absolute_difference_in_changes_between_members_as_percent_of_their_mean_size": 111.1}, "DD-RSH-CAM against r²SCAN+rVV10": {"on_each_member's_sign": {"agree": 2, "disagree": 0}, "on_each_pair's_order": {"agree": 1, "disagree": 0}, "mean_difference": -0.175, "mean_absolute_difference_as_percent_of_the_mean_size": 25.2, "mean_absolute_difference_in_changes_between_members_as_percent_of_their_mean_size": 144.4}}}, {"quantity": "formation energy from the elements at 0 K, with the Fermi level in mid-gap, in eV", "methods_and_checks": ["The guest comes from its element at 0 K, and any atom that it replaces returns to its own, so no compound limits their chemical potentials. The Fermi level is in the middle of HSE06's gap, and each method has its own lowest charge there. The elements have r²SCAN's structures and magnetic orders in each method, but for weak moments and moves worth under 0.05 eV, and any change that r²SCAN found in a larger supercell is added in each. Unless it's noted otherwise, the r²SCAN and rev-vdW-DF2 values are VASP's, shifted by our DFT code's difference from it on single points in r²SCAN. The HSE06 value comes from the same code and supercells as its levels, with no dispersion forces. The rev-vdW-DF2 value comes from single points in VASP on r²SCAN's structures and spins, at each charge within 0.5 eV of the lowest in r²SCAN. HSE06's and rev-vdW-DF2's formation energies haven't been checked against measurements."], "members": [{"member": "WSe2 (P6_3/mmc)", "note": "The charge in mid-gap is −1 in r²SCAN+rVV10, −1 in HSE06, 0 in rev-vdW-DF2. HSE06's value rests on elemental Fe and W, and a hybrid is poorly suited to a magnetic metal.", "r²SCAN+rVV10": 2.67, "HSE06": 2.62, "rev-vdW-DF2": 2.18}, {"member": "WS2 (P6_3/mmc)", "note": "HSE06's value rests on elemental Fe and W, and a hybrid is poorly suited to a magnetic metal.", "r²SCAN+rVV10": 3.21, "HSE06": 3.12, "rev-vdW-DF2": 2.96}], "agreement": {"margin": 0.1, "all methods": {"on_each_member's_sign": {"agree": 2, "disagree": 0}, "on_each_pair's_order": {"agree": 1, "disagree": 0}}, "HSE06 against r²SCAN+rVV10": {"on_each_member's_sign": {"agree": 2, "disagree": 0}, "on_each_pair's_order": {"agree": 1, "disagree": 0}, "mean_difference": -0.07, "mean_absolute_difference_as_percent_of_the_mean_size": 2.4, "mean_absolute_difference_in_changes_between_members_as_percent_of_their_mean_size": 7.4}, "rev-vdW-DF2 against r²SCAN+rVV10": {"on_each_member's_sign": {"agree": 2, "disagree": 0}, "on_each_pair's_order": {"agree": 1, "disagree": 0}, "mean_difference": -0.37, "mean_absolute_difference_as_percent_of_the_mean_size": 12.6, "mean_absolute_difference_in_changes_between_members_as_percent_of_their_mean_size": 44.4}}}]}